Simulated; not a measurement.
{"formula": "BiPtGaO6", "space_group": "P-31c", "property": "Bader charges", "method": {"name": "r²SCAN, with Bader's analysis of the density", "program": "our DFT code", "known_error": "In our tests on over 100 crystals, our DFT code's and VASP's mean charges of an element differed by 0.01 e in the median, and by about 0.3 e at most, in perchlorates, where our DFT code's match a calculation with all the electrons."}, "notes": ["A Bader charge is not an oxidation state: in a salt it's usually smaller, and in an alloy it also counts how the atoms share the space.", "Our own script averages the atoms' charges, and gives any maximum of the density on a bond between two like atoms of a non-metal or metalloid to those atoms.", "Electrons between the atoms, as in an electride, count as an atom's unless the density has a maximum there.", "The values leave out spin–orbit coupling."], "values": {"mean_charges_e": {"Bi": 2.51, "Pt": 1.75, "Ga": 2.03, "O": -1.05}, "mean_basin_volumes_Å3": {"Bi": 13.9, "Pt": 12.0, "Ga": 6.8, "O": 11.8}}, "structure": {"cell": {"a": 5.127, "c": 9.09}, "sites": [["Bi", "2b", 0, 0, 0], ["Pt", "2c", "1/3", "2/3", 0.25], ["Ga", "2d", "2/3", "1/3", 0.25], ["O", "12i", -0.0034, 0.3525, 0.1319]], "relaxed_in": "r²SCAN", "starting_structure": "a calculated one from the Alexandria database"}, "ground_state": {"method": "r²SCAN", "program": "our DFT code", "energy_above_hull_meV_per_atom": 87, "magnetic_order": "none"}, "notes_on_the_results": {"notes": ["The remaining notes are on the crystal's structure and ground state.", "Spin–orbit coupling takes the ground state's density of states at the Fermi level from 0.14 to 0.17 per eV per atom."]}, "run_times": {"this_property": ["Our DFT code, r²SCAN single point with Bader charges (18 atoms, 600 k-points): 11 s on 16 vCPUs (AMD EPYC)."]}}